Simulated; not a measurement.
{"material": "amorphous In₆₀W₁₈Al₁₁Hf₁₁ oxide", "family": "amorphous oxide semiconductors", "design": {"base": "In", "second": "Hf", "second_percent": 11, "third": "W", "third_percent": 18, "fourth": "Al", "fourth_percent": 11}, "nominal_atomic_percent": {"Al": 3.89, "Hf": 3.89, "In": 21.24, "O": 64.6, "W": 6.37}, "method": "One cell of this glass, which learned potentials quenched from the melt and DFT then relaxed. One cell's values scatter about the glass's. Springs kept the hot anions from pairing. So fast a quench leaves more disorder than a real glass has, and the composition may really crystallise or unmix. VASP then calculated the cells in r²SCAN+rVV10 at one k-point, without spin. A cell counts as relaxed if no force is over 0.15 eV/Å. A learned potential proposes how the ions follow a strain or a field, and directions in which it slides are pinned. That can leave one cell's modulus a fifth too high. The moduli are Voigt's averages, an upper bound. Neighbours are counted within 1.32 times the cation's usual distance to its three nearest anions, and their means are over the cations. The mean bond length averages each kind of bond's median. The formation energy is from the elements' crystals and molecules, whose runs had their own cutoff and k-meshes, with no correction. The electrons' responses are plain r²SCAN's. The spectrum is of independent electrons on a finer mesh, with the empty bands raised by HSE06's shift. Tauc's line is fitted where α is 30,000 to 200,000 per cm, and no gap is given where it ends well below the cells' lowest transitions. The index is at 633 nm, from ε∞ in a finite field, with that spectrum's dispersion.", "check_against_measurements": {"summary": "Against measurements on dense films and bulk glasses of oxides and oxynitrides, this method's mean error, and its root-mean-square error in a change, were: density 1% low and 5% (45 cases); Young's modulus 18% low and 21% (29 cases); index 1% high and 3% (34 cases); dielectric constant κ 3% low and 37% (76 cases); Tauc gap 13% low and 23% (31 cases, and 1 with no value). Over amorphous materials of all sorts, they were 1% high and 2% for 50 bond lengths, and 1% high and 13% for 53 coordination numbers. No formation energy or thermal conductivity was compared.", "properties": {"density": {"bar": "met", "least_change_taken_as_resolved": "12%"}, "Young's modulus": {"bar": "missed, with an error in a change of 21% (23% among films), against a bar of 11% and 64% for predicting no change", "least_change_taken_as_resolved": "26%"}, "refractive index": {"bar": "missed, with an error in a change of 4.1% among films, against a bar of 3.5% and 19% for predicting no change", "least_change_taken_as_resolved": "7%"}, "dielectric constant κ": {"bar": "missed, with an error in a change of 37% (45% among films), against a bar of 15% and 90% for predicting no change", "least_change_taken_as_resolved": "57%"}, "mean bond length": {"bar": "missed, with an error in a change of 2.7% among films, against a bar of 2% and 22% for predicting no change", "least_change_taken_as_resolved": "4%"}, "mean coordination number": {"bar": "missed, with an error in a change of 13% (15% among films), against a bar of 10% and 69% for predicting no change", "least_change_taken_as_resolved": "17%"}}}, "atoms_in_the_cell": {"Al": 4, "Hf": 3, "In": 20, "O": 63, "W": 7}, "density_g_per_cm3": 6.451, "youngs_modulus_gpa": 74.955, "mean_coordination": 5.235, "mean_bond_length_angstrom": 2.042, "formation_energy_ev_per_atom": -2.224, "bulk_modulus_gpa": 72.28, "shear_modulus_gpa": 28.239, "failures": [], "structure_from_the_learned_potential": {"cubic_cell_side_angstrom": 11.083, "positions_angstrom": {"Al": [[4.737, 4.258, 3.168], [9.179, 4.028, 7.314], [2.296, 1.441, 4.953], [10.902, 10.773, 5.887]], "Hf": [[7.906, 8.198, 6.038], [4.533, 7.156, 7.238], [0.444, 2.534, 2.137]], "In": [[8.718, 2.114, 4.891], [10.004, 0.931, 8.857], [6.87, 4.727, 5.647], [10.431, 8.909, 8.985], [5.076, 1.554, 5.342], [3.029, 9.252, 4.602], [2.049, 0.776, 10.007], [5.768, 7.734, 3.754], [8.515, 10.207, 3.485], [0.689, 2.859, 7.152], [2.366, 6.617, 9.841], [10.999, 10.169, 0.973], [7.812, 6.581, 8.787], [3.16, 4.683, 5.8], [7.23, 5.097, 1.712], [3.514, 2.182, 1.758], [2.465, 5.931, 2.203], [5.203, 7.058, 0.114], [10.695, 4.725, 4.231], [0.481, 6.319, 7.11]], "O": [[7.15, 7.78, 10.381], [0.946, 4.491, 2.565], [1.811, 7.725, 3.589], [8.924, 1.748, 10.383], [7.54, 3.115, 1.163], [10.142, 1.084, 1.424], [4.379, 6.936, 9.275], [0.261, 10.607, 10.093], [10.387, 10.422, 7.531], [8.64, 9.948, 9.839], [7.352, 6.701, 4.973], [4.154, 8.833, 2.791], [0.769, 1.96, 8.934], [7.942, 1.016, 2.818], [3.817, 9.173, 7.687], [9.549, 2.296, 7.241], [3.25, 2.593, 5.94], [0.853, 7.511, 8.788], [4.499, 2.271, 10.928], [9.311, 6.035, 10.217], [9.264, 7.665, 7.632], [8.067, 9.413, 1.425], [10.682, 4.661, 7.929], [3.643, 5.425, 3.907], [3.03, 4.593, 9.947], [6.177, 6.849, 1.952], [10.055, 2.887, 3.465], [1.906, 9.885, 1.602], [4.456, 7.995, 5.374], [6.826, 2.574, 5.584], [0.927, 9.498, 5.152], [2.602, 6.262, 7.127], [3.132, 7.265, 0.685], [6.402, 4.573, 3.521], [9.266, 5.341, 1.681], [1.784, 1.797, 3.314], [3.488, 0.147, 4.875], [5.598, 0.107, 6.847], [10.503, 9.666, 2.885], [10.377, 8.248, 0.145], [1.084, 4.274, 5.701], [3.967, 4.347, 1.552], [0.797, 5.818, 0.239], [6.96, 0.4, 0.396], [0.872, 1.115, 5.907], [7.711, 4.846, 7.735], [9.447, 0.215, 5.038], [10.659, 7.146, 2.485], [6.02, 10.265, 9.411], [3.334, 10.173, 10.467], [9.578, 8.673, 4.956], [6.979, 9.333, 4.566], [5.21, 3.5, 8.623], [6.514, 7.722, 7.474], [5.42, 9.154, 0.548], [6.026, 5.061, 10.872], [9.037, 4.254, 5.514], [4.541, 2.558, 3.525], [4.252, 0.238, 1.777], [3.543, 0.875, 8.516], [5.055, 5.373, 6.425], [1.735, 1.901, 0.662], [10.955, 6.624, 5.106]], "W": [[3.666, 9.784, 1.201], [4.67, 3.897, 10.194], [8.246, 1.526, 0.998], [4.689, 10.618, 8.259], [7.237, 9.586, 10.923], [10.261, 6.451, 0.573], [0.026, 8.154, 3.931]]}}, "structure_relaxed_by_dft": {"cubic_cell_side_angstrom": 11.045, "positions_angstrom": {"Al": [[4.719, 4.264, 3.135], [9.155, 4.009, 7.295], [2.28, 1.423, 4.943], [10.862, 10.697, 5.874]], "Hf": [[7.901, 8.178, 6.059], [4.52, 7.125, 7.211], [0.434, 2.492, 2.119]], "In": [[8.701, 2.108, 4.906], [9.898, 0.907, 8.842], [6.846, 4.713, 5.646], [10.363, 8.881, 8.979], [5.065, 1.546, 5.28], [3.061, 9.21, 4.579], [1.998, 0.719, 9.976], [5.791, 7.651, 3.742], [8.473, 10.201, 3.468], [0.687, 2.825, 7.138], [2.392, 6.643, 9.804], [10.827, 10.093, 0.992], [7.779, 6.5, 8.816], [3.108, 4.668, 5.773], [7.257, 5.103, 1.717], [3.505, 2.166, 1.727], [2.451, 5.923, 2.166], [5.257, 7.074, 0.119], [10.641, 4.7, 4.174], [0.422, 6.347, 7.129]], "O": [[7.188, 7.819, 10.331], [0.963, 4.446, 2.522], [1.819, 7.681, 3.585], [8.879, 1.811, 10.377], [7.44, 3.121, 1.185], [10.066, 1.055, 1.435], [4.405, 6.949, 9.249], [0.212, 10.552, 10.092], [10.331, 10.363, 7.508], [8.564, 10.04, 9.697], [7.392, 6.674, 4.989], [4.16, 8.76, 2.764], [0.721, 1.915, 8.912], [7.843, 1.033, 2.822], [3.745, 9.129, 7.601], [9.497, 2.273, 7.214], [3.266, 2.575, 5.904], [0.865, 7.535, 8.788], [4.525, 2.278, 10.898], [9.254, 5.898, 10.271], [9.266, 7.563, 7.643], [8.194, 9.57, 1.339], [10.665, 4.636, 7.903], [3.603, 5.404, 3.878], [3.041, 4.618, 9.919], [6.335, 6.925, 1.909], [9.991, 2.854, 3.429], [1.814, 9.741, 1.536], [4.486, 7.946, 5.34], [6.798, 2.57, 5.547], [0.972, 9.444, 5.164], [2.562, 6.248, 7.109], [3.186, 7.32, 0.691], [6.354, 4.67, 3.519], [9.308, 5.26, 1.781], [1.778, 1.764, 3.301], [3.489, 0.144, 4.839], [5.56, 0.103, 6.799], [10.469, 9.647, 2.95], [10.246, 8.182, 0.123], [1.068, 4.165, 5.619], [3.997, 4.388, 1.501], [0.866, 5.872, 0.263], [6.855, 0.468, 0.334], [0.876, 1.073, 5.907], [7.679, 4.8, 7.728], [9.416, 0.209, 5.022], [10.618, 7.147, 2.478], [5.961, 10.202, 9.337], [3.313, 10.057, 10.382], [9.615, 8.657, 5.054], [6.987, 9.279, 4.553], [5.215, 3.509, 8.593], [6.504, 7.67, 7.469], [5.457, 9.178, 0.565], [6.07, 5.084, 10.798], [9.011, 4.246, 5.501], [4.574, 2.554, 3.455], [4.101, 0.184, 1.751], [3.484, 0.873, 8.48], [5.017, 5.341, 6.396], [1.719, 1.885, 0.641], [10.935, 6.569, 5.092]], "W": [[3.58, 9.658, 1.168], [4.684, 3.915, 10.169], [8.168, 1.538, 1.01], [4.624, 10.573, 8.198], [7.198, 9.636, 10.854], [10.244, 6.4, 0.623], [0.042, 8.126, 3.963]]}}, "run_times": ["melt and quench on the learned potential PET-MAD-S 1.6 (with VASP's single points, to correct its pressure), 6 runs (96 to 101 atoms): 2,743 to 3,484 s each on 16 vCPUs (AMD EPYC).", "r²SCAN+rVV10 relaxation in VASP, 6 runs (96 to 101 atoms): 1,017 to 9,132 s each on 16 vCPUs (AMD EPYC, Intel Xeon).", "r²SCAN response to a field in VASP, 4 runs (96 to 101 atoms): 1,482 to 2,402 s each on 16 vCPUs (AMD EPYC).", "r²SCAN+rVV10 force constants in VASP, 4 runs (96 to 101 atoms): 687 to 1,541 s each on 16 vCPUs (AMD EPYC, Intel Xeon).", "r²SCAN+rVV10 elastic constants in VASP, 6 runs (96 to 101 atoms): 1,521 to 2,824 s each on 16 vCPUs (AMD EPYC, Intel Xeon).", "HSE06 levels in VASP, 4 runs (96 to 101 atoms): 233 to 386 s each on 16 vCPUs (AMD EPYC, Intel Xeon).", "r²SCAN optical spectrum in VASP, 4 runs (96 to 101 atoms): 1,301 to 2,868 s each on 16 vCPUs (AMD EPYC, Intel Xeon)."]}